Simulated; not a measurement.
{"formula": "ScMn12", "space_group": "I-4m2", "property": "orbital make-up of the electronic states", "method": {"name": "r²SCAN, with Löwdin's projections of the states", "program": "our DFT code", "known_error": "In our tests on 61 crystals, our DFT code and VASP agreed within 0.05 eV on a centre and 1 point on a share nine times in ten, but another choice of orbitals often changes a share by 10 to 60% of itself, and typically moves a centre by 0.1 eV, or by 0.3 for an early metal's d and 0.7 for a metal's p."}, "notes": ["Our DFT code projects the states on free atoms' orbitals, made orthogonal by Löwdin's method, and our own script averages over energy, so counts and shares are approximate.", "A shell's centre is the mean energy of the middle 80% of its filled states, over all its element's atoms, and its marks are the means around their 10% and 90% points. Its count includes its share of the bonds, so a formally empty shell has one too.", "Energies are from the Fermi level, and states are counted down to −12 eV, or −17 for Sc 3d. A shell may have gaps between its marks, so its centre is a mean and needn't be a level. Weight in a distant band can pull a mark far out, and the centre too.", "Densities of states are of both spins, and are converged to about 5%, except beside narrow peaks and in dips. Those at the Fermi level are averaged over about 0.1 eV, so beside a steep edge they take in its tail.", "The rest of the states lies in shells that aren't named, such as most elements' outer s, or in no orbital, as between the atoms. Most metals' empty p shells aren't projected on, so their neighbours' counts and shares take in part of that weight.", "The d shell of Sc is wide enough to take in part of the neighbours' states, so its weight in the filled states and at the Fermi level can be too high.", "The remaining notes are on the crystal's structure and ground state.", "r²SCAN can give a metal moments that are too large, or that the real one lacks, and can choose the wrong order.", "r²SCAN's large moments on Mn made several metals' volumes over 5% too large in our tests."], "values": {"filled_shells": {"Sc 3d": {"electrons_per_atom": 1.9, "centre_eV": -1.89, "lower_mark_eV": -4.4, "upper_mark_eV": -0.4}, "Mn 3d": {"electrons_per_atom": 5.6, "centre_eV": -3.37, "lower_mark_eV": -4.6, "upper_mark_eV": -1.3}}, "states_at_the_fermi_level_per_eV_per_atom": 0.34, "mean_states_per_eV_per_atom_in_ranges_from_the_fermi_level": {"−1.5 to 0 eV": 0.66, "−0.3 to 0 eV": 0.41, "0 to 0.3 eV": 0.69, "0 to 1.5 eV": 1.31}, "shares_at_the_fermi_level_percent": {"Mn 3d": 69, "Sc 3d": 12, "the rest": 19}, "states_at_the_fermi_level_per_eV_per_atom_of_its_element": {"Sc 3d": 0.53, "Mn 3d": 0.26}}, "structure": {"cell": {"a": 8.947, "c": 4.991}, "sites": [["Sc", "2a", 0, 0, 0], ["Mn", "8h", 0.2473, 0.7473, 0.25], ["Mn", "8i", 0.2171, 0, 0.5288], ["Mn", "8i", 0.3499, 0, 0.0343]], "relaxed_in": "r²SCAN", "starting_structure": "a calculated one from the Open Quantum Materials Database"}, "ground_state": {"method": "r²SCAN", "program": "our DFT code", "energy_above_hull_meV_per_atom": 33, "magnetic_order": "antiferromagnetic"}, "notes_on_the_results": {"notes": ["Within 1.5 eV of the Fermi level the density of states, per eV and atom and averaged over about 0.1 eV, is highest (2.37) at +0.60 eV. It stays above half of that from +0.43 to +1.13 eV. Within 1.5 eV of the Fermi level it is lowest (0.34) at the Fermi level.", "The remaining notes are on the crystal's structure and ground state.", "The crystal's relaxation began in space group I4/mmm with 13 atoms in the primitive cell, and didn't keep that symmetry."]}, "run_times": {"this_property": ["Our DFT code, r²SCAN single point with density of states (26 atoms, 112 k-points, 832-point k-mesh for the density of states, spin-polarised): 3.6 min on 16 vCPUs (AMD EPYC)."]}}